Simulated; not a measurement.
{"material": "amorphous Ge₁₉S₅₉Te₂₂", "family": "infrared chalcogenide glasses", "design": {"base": "S", "second": "Ge", "second_percent": 19, "third": "Te", "third_percent": 22, "fourth": null, "fourth_percent": 0}, "nominal_atomic_percent": {"Ge": 19.0, "S": 59.0, "Te": 22.0}, "method": "One cell of this glass, which learned potentials quenched from the melt and DFT then relaxed. One cell's values scatter about the glass's. The melts were cooled under a load, which was chosen to bring six trial glasses near their measured densities. So fast a quench leaves more disorder than a real glass has, and the composition may really crystallise or unmix. VASP then calculated the cells in r²SCAN+rVV10 at one k-point, without spin. A cell counts as relaxed if no force is over 0.15 eV/Å. A learned potential proposes how the ions follow a strain or a field, and directions in which it slides are pinned. That can leave one cell's modulus a fifth too high. The moduli are Voigt's averages, an upper bound. Neighbours are counted within 0.4 Å of the sum of their covalent radii but not across four-membered rings, and their means are over the atoms. The mean bond length averages each kind of bond's median. The formation energy is from the elements' crystals and molecules, whose runs had their own cutoff and k-meshes, with no correction. The electrons' responses are plain r²SCAN's. The spectrum is of independent electrons on a finer mesh, with the empty bands raised by HSE06's shift. Tauc's line is fitted where α is 100,000 to 400,000 per cm. The index is at 1550 nm, from that spectrum alone. The index leaves out the defects' absorption, below the Tauc gap or under 0.25 eV in r²SCAN. A nearly gapless cell's index can be a fifth from the others'.", "check_against_measurements": {"summary": "Against measurements on chalcogenide films and glasses, this method's mean error, and its root-mean-square error in a change, were: density 3% low and 4% (32 cases, and 1 with no value); Young's modulus 14% low and 20% (32 cases); index 7% high and 11% (18 cases); dielectric constant κ 4% high and 24% (8 cases, and 2 with no value); Tauc gap 22% low and 29% (27 cases). Over amorphous materials of all sorts, they were 1% high and 2% for 50 bond lengths, and 1% high and 13% for 53 coordination numbers. Between like materials the Tauc gap did no better than predicting no change. There were too few cases to judge dielectric constant κ. No formation energy or thermal conductivity was compared.", "properties": {"density": {"bar": "met", "least_change_taken_as_resolved": "10%"}, "Young's modulus": {"bar": "missed, with an error in a change of 20%, against a bar of 13% and 44% for predicting no change", "least_change_taken_as_resolved": "22%"}, "refractive index": {"bar": "missed, with an error in a change of 11%, against a bar of 3.5% and 22% for predicting no change", "least_change_taken_as_resolved": "13%"}, "mean bond length": {"bar": "missed, with an error in a change of 2.7% among films, against a bar of 2% and 22% for predicting no change", "least_change_taken_as_resolved": "4%"}, "mean coordination number": {"bar": "missed, with an error in a change of 13% (15% among films), against a bar of 10% and 69% for predicting no change", "least_change_taken_as_resolved": "17%"}}, "failed": {"Tauc gap, between like materials": "an error in a change of 29%, against a bar of 9% and 24% for predicting no change"}}, "atoms_in_the_cell": {"Ge": 19, "S": 59, "Te": 22}, "density_g_per_cm3": 3.48, "youngs_modulus_gpa": 17.808, "mean_coordination": 2.42, "mean_bond_length_angstrom": 2.323, "formation_energy_ev_per_atom": -0.12, "bulk_modulus_gpa": 12.724, "shear_modulus_gpa": 7.029, "failures": [], "structure_from_the_learned_potential": {"cubic_cell_side_angstrom": 14.267, "positions_angstrom": {"Ge": [[4.704, 7.372, 9.689], [3.534, 1.249, 12.325], [12.142, 8.12, 1.173], [2.601, 4.301, 13.321], [7.96, 12.163, 11.021], [0.633, 0.819, 7.077], [4.569, 2.372, 1.169], [8.156, 13.67, 7.965], [4.282, 4.815, 3.646], [3.305, 10.264, 1.414], [5.524, 7.832, 2.876], [8.333, 14.151, 4.637], [13.069, 2.991, 5.429], [11.699, 8.222, 7.157], [10.305, 7.853, 4.054], [8.12, 2.35, 2.387], [4.696, 6.885, 6.36], [5.762, 0.4, 10.164], [13.836, 5.519, 14.069]], "S": [[11.735, 4.971, 13.459], [9.143, 6.275, 6.743], [3.849, 2.667, 3.259], [0.883, 3.806, 0.411], [0.431, 6.28, 12.119], [6.603, 1.263, 5.017], [9.486, 0.637, 2.878], [6.156, 7.218, 7.989], [3.123, 0.942, 0.258], [9.086, 3.994, 1.352], [2.487, 3.06, 11.499], [13.928, 3.853, 3.594], [4.193, 9.487, 10.03], [2.635, 7.11, 7.32], [10.537, 6.836, 2.09], [6.165, 13.064, 7.099], [12.139, 7.327, 5.185], [11.636, 8.311, 13.316], [9.711, 14.082, 6.406], [4.149, 8.214, 1.136], [1.409, 10.184, 2.597], [8.577, 13.284, 12.865], [10.259, 10.054, 3.659], [10.951, 3.604, 5.569], [6.301, 11.042, 6.852], [13.333, 0.76, 5.493], [7.99, 10.915, 5.662], [1.679, 2.779, 6.929], [6.526, 1.28, 1.201], [3.909, 0.739, 9.101], [2.371, 6.462, 12.789], [2.02, 13.325, 6.828], [6.076, 5.697, 2.65], [7.434, 3.04, 4.398], [5.852, 12.437, 10.547], [2.543, 6.078, 3.044], [4.789, 4.747, 5.82], [4.621, 4.266, 14.264], [8.245, 10.019, 11.565], [9.279, 12.183, 9.22], [14.076, 7.038, 1.413], [9.562, 7.986, 7.784], [7.624, 1.185, 9.169], [5.744, 1.501, 12.092], [7.611, 12.105, 4.044], [14.154, 0.856, 9.156], [0.394, 11.996, 6.833], [14.174, 3.811, 7.235], [10.697, 4.652, 9.245], [13.107, 7.085, 8.471], [5.663, 6.437, 11.499], [2.957, 6.079, 9.056], [12.019, 10.376, 7.521], [7.38, 9.022, 2.573], [4.714, 8.528, 4.848], [12.272, 7.833, 10.172], [8.436, 6.985, 4.957], [3.023, 10.609, 13.496], [4.765, 11.612, 2.393]], "Te": [[11.098, 1.033, 11.195], [1.323, 12.339, 13.354], [11.386, 11.807, 13.215], [12.419, 13.701, 0.519], [6.45, 9.831, 13.202], [1.047, 5.51, 4.805], [13.292, 1.325, 12.816], [12.233, 13.662, 9.209], [1.539, 9.884, 7.15], [2.587, 13.573, 10.932], [8.157, 8.155, 0.473], [9.062, 4.161, 10.951], [12.724, 10.271, 9.966], [12.449, 10.241, 2.69], [13.591, 10.049, 13.054], [1.21, 12.571, 2.995], [3.534, 12.659, 4.383], [11.106, 2.851, 0.191], [1.695, 9.719, 9.897], [6.816, 12.42, 0.11], [8.043, 6.73, 11.129], [10.392, 2.719, 7.73]]}}, "structure_relaxed_by_dft": {"cubic_cell_side_angstrom": 14.261, "positions_angstrom": {"Ge": [[4.563, 7.356, 9.596], [3.588, 1.272, 12.25], [12.317, 8.328, 1.463], [2.546, 4.358, 13.213], [7.779, 11.98, 10.849], [0.638, 1.084, 6.944], [4.637, 2.507, 1.112], [8.053, 13.558, 7.841], [4.213, 4.716, 3.654], [3.3, 9.93, 1.344], [5.69, 7.641, 2.786], [8.302, 13.929, 4.499], [12.931, 3.226, 5.378], [11.592, 8.2, 7.618], [10.555, 7.643, 4.326], [8.18, 2.345, 2.417], [4.557, 6.892, 6.262], [5.677, 0.408, 10.003], [13.74, 5.709, 13.81]], "S": [[11.553, 5.302, 13.429], [9.122, 6.239, 6.959], [3.895, 2.56, 3.219], [0.695, 3.904, 0.192], [0.374, 6.247, 11.804], [6.511, 0.99, 4.812], [9.438, 0.487, 2.745], [6.023, 7.238, 7.893], [3.202, 1.072, 0.21], [9.378, 4.099, 1.858], [2.602, 3.11, 11.391], [13.59, 4.163, 3.464], [4.144, 9.498, 10.002], [2.492, 7.248, 7.18], [11.006, 6.736, 2.339], [6.102, 12.831, 6.933], [12.195, 7.112, 5.76], [11.344, 9.295, 13.986], [9.643, 13.909, 6.295], [4.355, 7.992, 0.988], [1.626, 9.777, 2.847], [8.631, 12.758, 12.759], [10.535, 9.858, 4.046], [10.745, 3.582, 5.616], [6.344, 10.828, 6.808], [13.291, 0.994, 5.406], [8.017, 10.692, 5.563], [1.585, 3.114, 6.814], [6.66, 1.542, 0.95], [3.779, 0.808, 9.061], [2.274, 6.496, 12.549], [1.97, 13.552, 6.627], [6.146, 5.469, 2.786], [7.372, 2.816, 4.453], [5.691, 12.434, 10.404], [2.537, 5.951, 2.822], [4.584, 4.717, 5.85], [4.494, 4.473, 0.051], [7.889, 9.748, 11.226], [9.191, 12.124, 9.13], [0.02, 7.373, 0.932], [9.38, 8.017, 7.948], [7.519, 1.154, 8.942], [5.805, 1.445, 11.982], [7.652, 11.825, 3.918], [14.239, 1.035, 9.071], [0.366, 12.221, 6.792], [14.042, 4.053, 7.168], [10.729, 4.333, 9.406], [12.816, 7.154, 9.18], [5.48, 6.316, 11.376], [2.768, 6.166, 8.901], [11.923, 10.382, 7.854], [7.626, 8.669, 2.359], [4.772, 8.461, 4.672], [11.918, 8.14, 10.722], [8.597, 6.786, 5.057], [2.867, 10.29, 13.456], [4.844, 11.29, 2.224]], "Te": [[11.089, 0.575, 11.106], [1.642, 12.471, 13.578], [11.922, 12.656, 0.167], [13.689, 0.39, 0.333], [6.399, 9.474, 13.099], [0.766, 5.898, 4.39], [13.087, 1.992, 12.242], [12.587, 13.558, 9.065], [1.45, 10.086, 7.202], [2.487, 13.544, 11.024], [8.049, 7.594, 0.21], [9.013, 3.945, 11.048], [12.655, 10.488, 10.297], [12.861, 9.984, 3.402], [13.544, 10.567, 13.466], [1.267, 12.173, 3.086], [3.757, 12.586, 4.053], [11.107, 3.152, 0.199], [1.668, 9.799, 9.952], [6.808, 12.124, 14.194], [7.907, 6.464, 11.144], [10.466, 2.54, 7.761]]}}, "run_times": ["melt and quench on a learned NEP in LAMMPS, and an anneal on PET-MAD-S 1.6, 6 runs (100 atoms): 1,039 to 1,087 s each on 4 vCPUs (AMD EPYC).", "r²SCAN+rVV10 relaxation in VASP, 6 runs (100 atoms): 449 to 2,054 s each on 16 vCPUs (AMD EPYC).", "r²SCAN response to a field in VASP, 3 runs (100 atoms): 2,419 to 14,210 s each on 16 vCPUs (AMD EPYC).", "r²SCAN+rVV10 force constants in VASP, 3 runs (100 atoms): 641 to 813 s each on 16 vCPUs (AMD EPYC, Intel Xeon).", "r²SCAN+rVV10 elastic constants in VASP, 5 runs (100 atoms): 956 to 1,256 s each on 16 vCPUs (AMD EPYC, Intel Xeon).", "HSE06 levels in VASP, 4 runs (100 atoms): 175 to 265 s each on 16 vCPUs (AMD EPYC, Intel Xeon).", "r²SCAN optical spectrum in VASP, 4 runs (100 atoms): 658 to 780 s each on 16 vCPUs (AMD EPYC).", "r²SCAN response to a field in VASP, with no result: 4,013 s on 16 vCPUs (Intel Xeon).", "r²SCAN+rVV10 elastic constants in VASP, with no result: 1,436 s on 16 vCPUs (Intel Xeon)."]}